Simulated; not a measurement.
{"formula": "SrCa2Se3", "space_group": "P-3m1", "property": "point defect", "of": {"defect": "La on Ca's site"}, "method": {"name": "DD-RSH-CAM supercell at one k-point, with the atoms held where r²SCAN+rVV10 left them after a search in PBEsol, and corrected for its size", "program": "VASP 6.6.1, with our DFT code for the band gap and the permittivities, and pydefect 0.10.1 for the correction", "known_error": "Seventeen donors' levels were 0.19 eV from measured ones on average, but the six deeper than 0.1 eV were 0.4 off and the worst 1.7."}, "notes": ["Charges from +1 to −1 were calculated, in a supercell of 54 atoms whose images lie 12.8 Å apart. There, at one mean-value k-point, away from Γ, VASP relaxed ten defect structures with PBEsol, and then, with r²SCAN+rVV10, the best at each charge that the defect held. A relaxation stops, often at its first step in the second functional, once it is predicted to gain under 4 meV more in the first or 8 meV in the second, and that gain is counted. One that runs out of steps may have up to 50 meV left. The size correction (after Kumagai and Oba) uses a static permittivity of 10.6 to 10.7 by axis.", "The remaining notes are on the crystal's structure and ground state.", "The gap in r²SCAN+rVV10 is typically 20 to 30% too narrow, by our tests."], "caution": "Some of these results are doubtful; see the notes after them.", "structure": {"cell": {"a": 4.255, "c": 10.437}, "sites": [["Sr", "1a", 0, 0, 0], ["Ca", "2d", "1/3", "2/3", 0.3388], ["Se", "1b", 0, 0, 0.5], ["Se", "2d", "1/3", "2/3", 0.8217]], "relaxed_in": "r²SCAN+rVV10", "starting_structure": "a calculated one from the Open Quantum Materials Database"}, "values": {"stable_charges": null, "transition_levels": null}, "ground_state": {"method": "r²SCAN+rVV10", "program": "our DFT code", "energy_above_hull_meV_per_atom": 9, "magnetic_order": "none"}, "notes_on_the_results": {"notes": ["VASP then ran DD-RSH-CAM on two of the defect's structures and on the perfect cell, with the atoms held. Those are the states that were stable in r²SCAN or might become so, with any other spin that lay lowest in PBEsol but that neither of the two could hold, and the hybrid hasn't tested any other charge. The valence-band top is the perfect cell's highest level, moved by r²SCAN's step from its k-point to the true top, and the gap of 3.6 eV is DD-RSH-CAM's by our DFT code. DD-RSH-CAM's share of exact exchange falls from 100% at short range to 20% at long range, which is the inverse of the crystal's electronic permittivity, and is half way between at 0.4 Å.", "Its levels in DD-RSH-CAM aren't settled, since at a charge of 0 a carrier has a wide orbital, which in so small a cell gains up to 0.3 eV too much by exchange with itself.", "Counting from the valence-band top, the study from r²SCAN+rVV10's energies, in HSE06's gap of 3.0 eV, has (+1/0) at 2.89 eV. That puts (+1/0) 0.07 eV below HSE06's conduction-band bottom.", "These further numbers aren't settled. By DD-RSH-CAM's own states, at +1 and 0, (+1/0) lies 0.31 eV below the conduction-band bottom. The energy of so spread an electron depends on the cell. At its one k-point, the perfect crystal's lowest empty level lies 0.42 eV above the conduction-band bottom, and the electron gains up to 0.32 eV by exchange with itself."]}, "run_times": {"this_property": ["Our DFT code, r²SCAN DFPT permittivity and Born charges with their ground state (6 atoms, 81 k-points, further k-points of its own for the field's response): 33 s on 4 vCPUs (AMD EPYC).", "Our DFT code, RPA@r²SCAN dielectric matrix at one q-point with its ground state (6 atoms, 4 k-points, 683 empty bands, 150 eV screening cutoff): 10 s on 16 vCPUs (Intel Xeon).", "Our DFT code, DD-RSH-CAM single point (6 atoms, 81 k-points): 26 s on 16 vCPUs (Intel Xeon).", "Our DFT code, DD-RSH-CAM's screened stand-in single point with band energies (6 atoms, 81 k-points, bands at 1 k-point): 21 s on 16 vCPUs (AMD EPYC).", "Our DFT code, r²SCAN single point, 2 runs (6 atoms): 6 s (81 k-points) and 8 s (243 k-points) on 4 vCPUs (AMD EPYC).", "Our DFT code, r²SCAN single point with band energies, 2 runs (6 atoms, 81 k-points): 7 s (bands at 11 k-points) and 13 s (bands at 58 k-points) on 4 vCPUs (AMD EPYC).", "Our DFT code, HSE06 single point with band energies (6 atoms, 81 k-points, bands at 1 k-point): 24 s on 16 vCPUs (AMD EPYC).", "Our DFT code, r²SCAN single point with band energies (6 atoms, 144 k-points, bands at 4 k-points): 8 s on 4 vCPUs (Intel Xeon).", "Our DFT code, r²SCAN DFPT Γ-point phonons, permittivity and Born charges with their ground state (6 atoms, 81 k-points, further k-points of its own for the field's response): 14 s on 16 vCPUs (AMD EPYC).", "pydefect, finite-size charge corrections, 10 runs: 2 s each on 4 vCPUs, summing to 20 s.", "Its runs, timed or not, include those on the perfect crystal, and the semilocal search for the defect's structures."]}}